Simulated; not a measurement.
{"formula": "Cu5P", "space_group": "C2/m", "property": "optical response and colour of a metal", "method": {"name": "r²SCAN", "program": "dft", "known_error": "In our tests on 21 metals, its reflectance near 633 nm missed the measured one by 4 percentage points in the median, but by 19 to 28 in copper, TiN and AuAl₂, and in an earlier test by 38 in VN."}, "notes": ["The spectrum is that of independent particles, without local fields or spin–orbit coupling. The free electrons' damping isn't calculated, but taken as 0.1 eV. The transitions between bands are smeared by 0.1 eV, and their lifetimes, which would smooth peaks and dips, are left out.", "A reflectance is a flat surface's at normal incidence, and the colour is that of its mirror reflection in daylight. They and ε are means over polarisations. The film is free-standing and has that mean ε, and the sunlight is AM1.5G. The sphere is far smaller than the wavelength, and a value for a range is a mean over photon energy.", "r²SCAN puts the filled d bands of Cu too high, so any transitions from them begin too low, in a true metal by some tenths of an eV.", "The lowest plasmon is taken as the first energy at which ε₁ rises through zero with an ε₂ under 2, or under 5 if that zero is sharp. The strongest peak of energy loss can lie far higher. Over 8 eV ε₁ often grazes zero, so the plasmon can be many eV wide, and another zero could have counted. Its energy hasn't been tested against measurement."], "caution": "The crystal's structure or ground state is in some doubt; see the notes after the results.", "values": {"unscreened_plasma_energy_of_free_electrons_eV": 6.35, "least_unscreened_plasma_energy_over_polarisations_eV": 5.46, "polarisation_of_plasmon_and_onset": "in the direction in which the crystal conducts best", "lowest_plasmon_eV": 16.94, "interband_onset_eV": null, "reflectance_percent": {"450 nm": 58, "550 nm": 65, "633 nm": 68, "650 nm": 68}, "permittivity_at_633_nm": {"ε1": -12, "ε2": 22}, "interband_ε2": {"0.5 eV": 42, "0.75 eV": 40, "1 eV": 36, "1.25 eV": 29, "1.5 eV": 29, "2 eV": 21, "3 eV": 12, "5 eV": 7.3}, "plasmonic_quality_−ε1/ε2_at_633_nm": 0.54, "colour_CIELAB": {"L*": 85, "a*": -1, "b*": 6, "C*": 6}, "sunlight_absorbed_by_an_opaque_piece_percent": 32, "daylight_through_a_10_nm_film_percent": 22, "width_of_hyperbolic_range_eV": 0.0, "absorption_of_a_small_sphere_in_water_um2_per_um3": {"400 to 700 nm": 17, "700 to 1350 nm": 4.0}, "mean_interband_ε2_from_800_to_2500_nm": 36}, "structure": {"cell": {"a": 4.35, "b": 7.848, "c": 4.29, "beta": 107.07}, "sites": [["Cu", "2a", 0, 0, 0], ["Cu", "4g", 0, 0.3355, 0], ["Cu", "4h", 0, 0.1651, 0.5], ["P", "2d", 0, 0.5, 0.5]], "relaxed_in": "r²SCAN", "starting_structure": "a calculated one from the Alexandria database"}, "ground_state": {"method": "r²SCAN", "program": "dft", "energy_above_hull_meV_per_atom": 105, "magnetic_order": "none"}, "notes_on_the_results": {"notes": ["The free electrons' plasma energy is 6.35 eV (7.0 at 8° from c, 6.5 nearly perpendicular to the bc plane and 5.5 along b). The plasmon is given for light polarised in the direction in which the crystal conducts best. With the transitions between bands, the lowest plasmon lies at 16.94 eV, where that polarisation's ε₁ rises through zero and ε₂, with the free electrons' part, is 0.94.", "Up to 8 eV, the mean ε₂ of the transitions between bands has a local peak of 46 at 0.6 eV. For light polarised in the direction in which the crystal conducts best, the ε₂ of the transitions between bands is already over 1 at 0.3 eV, the lowest energy that is looked at, so no onset is given. A clear window, in which it stays under 1 just above the plasmon, is looked for only where the plasmon lies under 5 eV.", "At 633 nm, depending on the polarisation, the reflectance runs from 65 to 71%, a contrast of 6 points.", "The absorption of a small sphere of it in water has no strong, clear peak between 0.5 and 5 eV, but rises to 59 μm² per μm³ by 5 eV. The sphere's plasmon needs ε₁ near −3.5 and a small ε₂.", "From 4.61 eV to 5.10 eV, ε₁ is negative for one polarisation and positive for another, and that is the widest of several such stretches. But to count as hyperbolic it has to be larger in size than ε₂ in both, and no such range is 0.05 eV wide. Within that stretch it comes nearest at 4.92 eV, where ε is −0.69 + 6.3i at 30° from c and 0.60 + 7.1i along b.", "The remaining notes are on the crystal's structure and ground state.", "Another structure of this formula, one from Alexandria in space group Cmmm, lies 41 meV per atom below the crystal."]}, "run_times": {"this_property": ["r²SCAN single point with independent-particle optics (6 atoms, 840 k-points, 210-point k-mesh for the optics, 75 bands, k·p interpolation between the k-points): 96 s on 4 vCPUs (Intel Xeon)."]}}